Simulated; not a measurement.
{"formula": "Ag2GaTeSe4", "space_group": "P1", "property": "optical response and colour of a metal", "method": {"name": "r²SCAN+rVV10", "program": "dft", "known_error": "In our tests on 21 metals, its reflectance near 633 nm missed the measured one by 4 percentage points in the median, but by 19 to 28 in copper, TiN and AuAl₂, and in an earlier test by 38 in VN."}, "notes": ["The spectrum is that of independent particles, without local fields or spin–orbit coupling. The free electrons' damping isn't calculated, but taken as 0.1 eV. The transitions between bands are smeared by 0.1 eV, and their lifetimes, which would smooth peaks and dips, are left out.", "A reflectance is a flat surface's at normal incidence, and the colour is that of its mirror reflection in daylight. They and ε are means over polarisations. The film is free-standing and has that mean ε, and the sunlight is AM1.5G. The sphere is far smaller than the wavelength, and a value for a range is a mean over photon energy.", "r²SCAN+rVV10 puts the filled d bands of Ag too high, so any transitions from them begin too low, in a true metal by some tenths of an eV.", "The lowest plasmon is taken as the first energy at which ε₁ rises through zero with an ε₂ under 2, or under 5 if that zero is sharp. The strongest peak of energy loss can lie far higher. Over 8 eV ε₁ often grazes zero, so the plasmon can be many eV wide, and another zero could have counted. Its energy hasn't been tested against measurement."], "structure": {"cell": {"a": 5.645, "b": 6.28, "c": 6.724, "alpha": 109.02, "beta": 109.3, "gamma": 97.01}, "sites": [["Ag", "1a", 0, 0, 0], ["Ag", "1a", 0.0691, 0.778, 0.5781], ["Ga", "1a", 0.6736, 0.2656, 0.5695], ["Te", "1a", 0.6459, 0.503, 0.1189], ["Se", "1a", 0.0475, 0.5747, 0.848], ["Se", "1a", 0.3547, 0.3948, 0.3183], ["Se", "1a", 0.5438, 0.0675, 0.785], ["Se", "1a", 0.8454, -0.0024, 0.3434]], "relaxed_in": "r²SCAN+rVV10", "starting_structure": "a calculated one from the Alexandria database"}, "values": {"unscreened_plasma_energy_of_free_electrons_eV": 1.76, "least_unscreened_plasma_energy_over_polarisations_eV": 1.18, "polarisation_of_plasmon_and_onset": "in the direction in which the crystal conducts best", "lowest_plasmon_eV": 16.12, "interband_onset_eV": 0.35, "reflectance_percent": {"450 nm": 36, "550 nm": 38, "633 nm": 34, "650 nm": 33}, "permittivity_at_633_nm": {"ε1": 13, "ε2": 6.2}, "interband_ε2": {"0.5 eV": 4.3, "0.75 eV": 14, "1 eV": 7.8, "1.25 eV": 3.2, "1.5 eV": 3.2, "2 eV": 6.6, "3 eV": 11, "5 eV": 6.5}, "colour_CIELAB": {"L*": 67, "a*": -4, "b*": 1, "C*": 4}, "sunlight_absorbed_by_an_opaque_piece_percent": 65, "daylight_through_a_10_nm_film_percent": 34, "width_of_hyperbolic_range_eV": 0.11, "absorption_of_a_small_sphere_in_water_um2_per_um3": {"400 to 700 nm": 10, "700 to 1350 nm": 5.4}, "mean_interband_ε2_from_800_to_2500_nm": 7.1}, "ground_state": {"method": "r²SCAN+rVV10", "program": "dft", "energy_above_hull_meV_per_atom": 112, "magnetic_order": "none"}, "notes_on_the_results": {"notes": ["The free electrons' plasma energy is 1.76 eV (2.2 at 28° from a, 1.7 at 50° from b and 1.2 at 14° from c). The plasmon is given for light polarised in the direction in which the crystal conducts best. That polarisation's ε₁ first rises through zero at 0.50 eV, but with an ε₂ of 7.4 that is too damped to count as a plasmon. The lowest zero that is sharp, or has little loss, is the plasmon at 16.12 eV.", "Up to 8 eV, the mean ε₂ of the transitions between bands has local peaks of 14 at 0.8 eV, 14 at 2.4 eV and 7.5 at 5.5 eV. For light polarised in the direction in which the crystal conducts best, the ε₂ of the transitions between bands first reaches 1 at 0.35 eV. A clear window, in which it stays under 1 just above the plasmon, is looked for only where the plasmon lies under 5 eV.", "At 633 nm, by axis, ε is 4.5 + 4.4i at 52° from a, 14 + 7.1i at 33° from c and 20 + 7.1i at 37° from b. Depending on the polarisation, the reflectance runs from 22 to 42%, a contrast of 20 points.", "Between 0.5 and 5 eV, a small sphere of it in water absorbs with its most prominent peak at 1.24 eV, where its cross-section for each volume is 8.8 μm² per μm³ and ε is −1.2 + 4.9i for the polarisation that absorbs most. By 5 eV that cross-section has risen further, to 43. The sphere's plasmon needs ε₁ near −3.5 and a small ε₂.", "From 0.31 eV to 0.42 eV the crystal is hyperbolic: ε₁ is negative for one polarisation and positive for another, and in both larger in size than ε₂. The loss matters least at 0.35 eV, where ε is −20 + 12i at 30° from a and 9.1 + 5.1i at 7° from c. Its lower end is set by the positive ε₁, and just beyond it ε is 4.7 + 5.8i at 5° from c. Its upper end is set by the negative ε₁, and just beyond it ε is −7.2 + 7.7i at 32° from a."]}, "run_times": {"this_property": ["r²SCAN+rVV10 single point with independent-particle optics (8 atoms, 336 k-points, 123 bands, k·p interpolation between the k-points): 1.8 min on 16 vCPUs (Intel Xeon)."]}}